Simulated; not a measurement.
{"formula": "Tl3AsS4", "space_group": "Pnma", "property": "relaxed structure and ground state", "method": {"name": "r²SCAN", "program": "ABINIT 10.8.3", "in_general": "The crystal is relaxed with density functional theory in ABINIT, a plane-wave PAW code, using r²SCAN, a meta-GGA functional, with spin. DFT starts from a learned potential's guess (PET-MAD or PET-OMat) where that lies near the starting structure, and from the starting structure too where the guess goes far. A few collinear magnetic orders are tried wherever a moment survives, and the relaxation keeps the starting symmetry unless such an order lowers it. All this is at 0 K, for perfectly ordered crystals, without zero-point energy, spin–orbit coupling, a Hubbard U or long-range dispersion forces. ABINIT's PAW files are the JTH set, which was made with PBE.", "caveats": ["Spin–orbit coupling, which is left out, may narrow this gap. In our tests on 202 insulators with thallium, pooled over methods from PBE and r²SCAN to hybrids and G₀W₀, it took 0.15 eV off the gap in the median, and up to 1.0."]}, "values": {"volume_Å3_per_atom": 28.58, "density_g_per_cm3": 5.93, "formation_energy_eV_per_atom": -0.395, "band_gap_eV": 1.9, "least_direct_gap_eV": 1.96, "magnetic_order": "none"}, "structure": {"cell": {"a": 9.053, "b": 10.973, "c": 9.205}, "sites": [["Tl", "4c", 0.1068, 0.25, 0.1079], ["Tl", "8d", 0.0667, 0.5517, 0.3044], ["As", "4c", 0.2198, 0.25, 0.5265], ["S", "4c", 0.193, 0.25, 0.7637], ["S", "4c", 0.4999, 0.25, 0.068], ["S", "8d", 0.1567, 0.5881, 0.9654]], "relaxed_in": "r²SCAN", "starting_structure": "a measured one from the Crystallography Open Database", "before_relaxation": {"space_group": "Pnma", "cell": {"a": 8.894, "b": 10.855, "c": 9.079}, "sites": [["Tl", "4c", 0.1163, 0.25, 0.1094], ["Tl", "8d", 0.0612, 0.5494, 0.3042], ["As", "4c", 0.2193, 0.25, 0.5256], ["S", "4c", 0.194, 0.25, 0.7662], ["S", "4c", 0.496, 0.25, 0.068], ["S", "8d", 0.1557, 0.5869, 0.9646]]}}, "measured": ["Measured at an unlisted temperature: a = 8.894 Å, b = 10.855 Å and c = 9.079 Å (Wilson et al., American Mineralogist 78, 1096, 1993; COD 9001566). The relaxed volume is 4.3% larger. In the measured cell, the relaxed fractional coordinates put every atom within 0.09 Å of its measured place."], "notes_on_the_results": {"notes": ["Relaxed Tl₃AsS₄: space group Pnma, 32 atoms in the primitive cell, 28.58 Å³ per atom, 5.93 g/cm³", "Neighbours: Tl1 has 5 S at 3.05 to 3.58 Å and 2 Tl at 3.79 Å [2 more S at 3.96 Å]. Tl2 has 7 S at 3.10 to 3.56 Å and 1 Tl at 3.79 Å. As has 4 S (3 at 2.17 and 1 at 2.20 Å) [AsS₄ tetrahedron]. S1 has 1 As at 2.20 Å and 5 Tl (2 at 3.10 and 3 at 3.26 Å). S2 has 1 As at 2.17 Å and 6 Tl at 3.14 to 3.58 Å. S3 has 1 As at 2.17 Å and 4 Tl at 3.05 to 3.55 Å. The shortest Tl–As distance is 3.71 Å.", "Formation energy: −0.395 eV per atom, from hcp Tl (space group P6_3/mmc), black As (space group Cmce, not its usual form) and orthorhombic S₈ (space group Fddd).", "Magnetism: no moments survive from a start with parallel spins.", "Band gap (r²SCAN): 1.90 eV, indirect, from the zone-boundary point k = (0, 0, 0.5) to a point near k = (0.17, 0, 0). The least direct gap is 1.96 eV, at a point near k = (0, 0, 0.17). Spin–orbit coupling, which is left out, may narrow this gap. In our tests on 202 insulators with thallium, pooled over methods from PBE and r²SCAN to hybrids and G₀W₀, it took 0.15 eV off the gap in the median, and up to 1.0. Here k is in the reciprocal axes of the conventional cell."]}, "run_times": {"this_calculation": ["The learned potential PET-MAD, first guess at the structure, which DFT may not use (32 atoms): 12 s on 4 vCPUs (Intel Xeon).", "ABINIT, r²SCAN single point (32 atoms, 8 k-points, spin-polarised, light settings): 21 min on 16 vCPUs (Intel Xeon).", "The learned potential PET-OMat, finite-difference Hessian to precondition DFT's relaxation, 2 runs (32 atoms): 10 to 21 s each on 4 vCPUs (AMD EPYC).", "ABINIT, r²SCAN relaxation, 2 runs (32 atoms): 63 min (36 k-points, 3 steps) and 87 min (8 k-points, 4 steps) on 16 vCPUs (AMD EPYC).", "ABINIT, r²SCAN single point with band energies (32 atoms, 3×3×3 k-mesh, bands at 80 k-points): 46 min on 16 vCPUs (AMD EPYC).", "Together these used 58 vCPU-hours."]}}